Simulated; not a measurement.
{"formula": "SrTaO2N", "space_group": "Cc", "property": "relaxed structure and formation energy", "method": {"name": "r²SCAN", "program": "dft", "known_error": "On oxides and halides in our tests, it missed measured formation enthalpies by 0.07 eV per atom and volumes by 1% on average. Its competing phases and elements may have used any of our builds. Put on one zero, their energies agreed within 0.13 meV per atom in nine of ten, but about one magnetic run in fifty ended in another state."}, "notes": ["The values with spin–orbit coupling rest on a further run, with no atom moved. All the others leave it out.", "The hull is built from a list of measured and predicted phases of these elements, in the same method. Most of those were relaxed by a learned potential and then loosely by DFT, which in a few left the potential's cell as it was.", "In our tests the cohesive energies of 22 transition metals missed by 0.4 eV per atom on average, and a compound carries its elements' errors in proportion.", "A label such as Sr1 counts that element's sites, in the structure's order.", "The formation energy is relative to fcc Sr (ferromagnetic in r²SCAN, unlike the real metal; the moments lower that metal by about 8 meV per Sr atom), bcc Ta, O₂ molecules and N₂ molecules.", "The gap in r²SCAN is typically 20 to 30% too narrow, by our tests."], "structure": {"cell": {"a": 8.088, "b": 8.171, "c": 7.943, "beta": 90.11}, "sites": [["Sr", "4a", 0, 0.0032, 0], ["Sr", "4a", 0.0132, 0.4965, 0.4959], ["Ta", "4a", 0.247, 0.2464, 0.7477], ["Ta", "4a", 0.2635, 0.2361, 0.2453], ["O", "4a", 0.0186, 0.2619, 0.2043], ["O", "4a", 0.2301, 0.2594, 0.4925], ["O", "4a", 0.2748, 0.4955, 0.7422], ["O", "4a", 0.3022, 0.2564, 0.9928], ["N", "4a", 0.0144, 0.2518, 0.7762], ["N", "4a", 0.2607, 0.0016, 0.2427]], "relaxed_in": "r²SCAN", "before_relaxation": {"source": "a calculated one from the Open Quantum Materials Database", "space_group": "P1", "cell": {"a": 5.74, "b": 5.744, "c": 7.951, "alpha": 90.04, "beta": 90.05, "gamma": 90.75}, "sites": [["Sr", "1a", 0, 0, 0], ["Sr", "1a", 0.008, 0.9933, 0.4995], ["Sr", "1a", 0.51, 0.5059, 0.9966], ["Sr", "1a", 0.5197, 0.5029, 0.4966], ["Ta", "1a", 0.0056, 0.4866, 0.7478], ["Ta", "1a", 0.0282, 0.4962, 0.2456], ["Ta", "1a", 0.496, 0.9966, 0.2474], ["Ta", "1a", 0.5053, 0.0181, 0.7463], ["O", "1a", 0.0433, 0.5588, 0.993], ["O", "1a", 0.2795, 0.7455, 0.7005], ["O", "1a", 0.4932, 0.9507, 0.993], ["O", "1a", 0.557, 0.0467, 0.4931], ["O", "1a", 0.7555, 0.2692, 0.2008], ["O", "1a", 0.7742, 0.769, 0.2494], ["O", "1a", 0.7793, 0.7636, 0.7346], ["O", "1a", 0.9724, 0.4662, 0.4928], ["N", "1a", 0.2585, 0.2506, 0.2358], ["N", "1a", 0.2606, 0.2485, 0.75], ["N", "1a", 0.2689, 0.7506, 0.2811], ["N", "1a", 0.7606, 0.2587, 0.7809]]}}, "values": {"formation_energy_eV_per_atom": -2.678, "energy_above_hull_meV_per_atom": 0, "cohesive_energy_eV_per_atom": 6.72, "band_gap_eV": 1.65, "gap_is_direct": true, "least_direct_gap_eV": 1.65, "density_g_per_cm3": 7.96, "volume_Å3_per_atom": 13.12, "magnetic_order": "none", "formation_energy_with_spin_orbit_eV_per_atom": -2.675, "band_gap_with_spin_orbit_eV": 1.56, "least_direct_gap_with_spin_orbit_eV": 1.56, "dimensions_of_bonding": 3, "is_polar": true, "nearest_neighbours_Å": {"Ta–N": 1.9, "Ta–O": 1.99, "Sr–O": 2.57}, "neighbours": {"Sr1 and Sr2": "8 O at 2.57 to 3.20 Å and 4 N at 2.70 to 3.03 Å [SrO₈N₄ cuboctahedron]", "Ta1 and Ta2": "2 N at 1.90 to 2.05 Å and 4 O at 1.99 to 2.23 Å [TaN₂O₄ octahedron, uneven bonds, angles 84 to 96°]", "O1 and O4": "2 Ta at 2.00 to 2.23 Å (157 to 160° apart) and 4 Sr (2 at 2.57 to 2.68 and 2 at 3.01 to 3.20 Å)", "O2 and O3": "2 Ta at 1.99 to 2.20 Å (166 to 171° apart) and 4 Sr at 2.61 to 3.14 Å", "N1 and N2": "2 Ta at 1.90 to 2.05 Å (166 to 177° apart) and 4 Sr at 2.70 to 3.03 Å"}, "shortest_distances_of_other_pairs_Å": {"Sr–Ta": 3.41, "Ta–Ta": 3.91, "Sr–Sr": 3.94}, "lowest_mixture_of_other_formulas": [{"formula": "Sr2TaO3N", "space_group": "Cmcm", "share_of_atoms": 0.467, "formation_energy_eV_per_atom": -2.794, "structure_is_from": "OQMD"}, {"formula": "Sr5Ta4O15", "space_group": "P-3c1", "share_of_atoms": 0.32, "formation_energy_eV_per_atom": -3.329, "structure_is_from": "the Materials Project"}, {"formula": "Ta3N5", "space_group": "Cmcm", "share_of_atoms": 0.213, "formation_energy_eV_per_atom": -1.274, "structure_is_from": "the Materials Project"}], "energy_above_that_mixture_meV_per_atom": -37}, "measured": ["Measured on SrTaO2N (I4/mcm): band gap 2.1 eV.", "Measured on SrTaO2N (alloy, I4/mcm): band gap 2.2 eV.", "Measured on SrTaO2N (alloy, I4/mcm): band gap 2.11 eV.", "Measured on SrTaO2N (I4/mcm): optical gap 2.1 eV (powder, diffuse reflectance onset).", "Measured on SrTaO2N (perovskite, I4/mcm): optical gap 2.1 eV (powder, 298 K, diffuse reflectance onset)."], "notes_on_the_results": {"notes": ["DFT reaches this structure both by itself and after a learned potential has taken the relaxation's first steps. No distortion of lower symmetry was looked for, except any that an order of spins or orbitals brings, so the crystal may be unstable against one.", "The crystal's relaxation began in space group P1 with 20 atoms in the primitive cell, and ended within 0.03 Å of the higher symmetry of space group Cc.", "Through its 8 O and 4 N, each Sr shares faces with 6 Sr and 8 Ta, and corners with 12 Sr. Through its 4 O and 2 N, each Ta shares faces with 8 Sr, and corners with 6 Ta (Ta–N/O–Ta 157 to 177°).", "Another structure of this formula, one from the Materials Project in space group Pmc2_1, lies 1 meV per atom above the crystal, which counts as a tie, and has nearly the same volume.", "No moments survive from a start with parallel spins.", "The band gap is direct, at Γ. The valence bands are as high at the zone-boundary point k = (0, 0, 0.5), to within 0.01 eV. Here k is in the reciprocal axes of the conventional cell."]}, "run_times": {"relaxation_and_ground_state": ["The learned potential PET-MAD, first guess at the structure, which DFT may not use (20 atoms): 19 s on 4 vCPUs (AMD EPYC).", "r²SCAN single point, 2 runs (20 atoms, 36 k-points, spin-polarised): 10 to 13 s each on 16 vCPUs (AMD EPYC).", "r²SCAN single point (20 atoms, 30 k-points): 14 s on 4 vCPUs (AMD EPYC).", "r²SCAN relaxation, 3 runs (20 atoms): from 12 s (24 k-points, 6 steps) to 20 s (36 k-points, 9 steps) on 16 vCPUs (AMD EPYC), summing to 48 s.", "r²SCAN single point with band energies (20 atoms, 32 k-points, bands at 78 k-points): 20 s on 16 vCPUs (AMD EPYC).", "r²SCAN single point with band energies, 4 runs (20 atoms, 32 k-points): from 16 s (bands at 20 k-points) to 27 s (bands at 21 k-points) on 4 vCPUs (AMD EPYC), summing to 76 s.", "r²SCAN+SOC single point with band energies (20 atoms, 30 k-points, bands at 11 k-points): 20 s on 16 vCPUs (AMD EPYC).", "Together these used 37 vCPU-minutes."]}}